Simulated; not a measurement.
{"formula": "HgBeS2", "space_group": "I-42d", "property": "point defect", "of": {"defect": "interstitial H"}, "method": {"name": "r²SCAN supercell at one k-point, searched from several starting structures in PBEsol, corrected for its size, and set against HSE06's band edges", "program": "VASP 6.6.1, with our DFT code for the band edges and the permittivity, and pydefect 0.10.1 for the correction"}, "notes": ["Charges from +1 to −1 were calculated, in a supercell of 48 atoms whose images lie 10.1 Å apart. There, at one mean-value k-point, away from Γ, VASP relaxed nine defect structures with PBEsol, and then, with r²SCAN, the best at each charge that the defect held. A relaxation stops, often at its first step in the second functional, once it is predicted to gain under 4 meV more in the first or 8 meV in the second, and that gain is counted. One that runs out of steps may have up to 50 meV left. The size correction (after Kumagai and Oba) uses a static permittivity of 12.8 to 19.1 by axis.", "H₂ is taken as no richer than at 1000 K and 1 bar, and all else is at 0 K. Steam and hydrogen's other gaseous compounds are counted only as solids at 0 K, so in a crystal that hydrogen reduces easily the true formation energy is higher.", "Only its likeliest places were calculated, so a lower one may have been missed. Only the nearest neighbours are listed, so longer bonds may be left out. HSE06 often makes so wide a gap too narrow, by a few tenths of an eV or, in the widest, by over 2 eV, so levels may lie further from one edge or both than is given, and one just inside the true gap may be missed. The edges' error also passes into the formation energies of charged states, and of those with a shallow or localised carrier.", "The remaining notes are on the crystal's structure and ground state.", "The gap in r²SCAN is typically 20 to 30% too narrow, by our tests."], "caution": "Some of these results are doubtful; see the notes after them.", "structure": {"cell": {"a": 5.481, "c": 10.228}, "sites": [["Hg", "4a", 0, 0, 0], ["Be", "4b", 0, 0, 0.5], ["S", "8d", 0.3182, 0.25, 0.125]], "relaxed_in": "r²SCAN", "starting_structure": "a calculated one from the Alexandria database"}, "values": {"host_band_gap_eV": 2.5, "stable_charges": null, "transition_levels": [{"charges": "+1/0", "above_valence_band_eV": null, "below_conduction_band_eV": null}, {"charges": "0/-1", "above_valence_band_eV": null, "below_conduction_band_eV": null}], "formation_energy_with_fermi_level_at_valence_band_top_eV": {"+1": 0.01, "0": null, "-1": 4.46}, "formation_energy_with_fermi_level_in_mid_gap_eV": null, "growth_for_these_energies": {"favours_the_defect": "most", "chemical_potentials_from_elements_at_0_K_eV": {"H": -0.71}, "in_equilibrium_with": ["H₂ gas at 1000 K and 1 bar"]}, "unpaired_electrons": {"+1": 0, "0": 1, "-1": 0}}, "ground_state": {"method": "r²SCAN", "program": "our DFT code", "energy_above_hull_meV_per_atom": 45, "magnetic_order": "none"}, "notes_on_the_results": {"notes": ["Aligned by the mean electrostatic potential, HSE06's valence-band top lies 0.40 eV below r²SCAN's, and its conduction-band bottom 0.18 eV above r²SCAN's, whose gap is 1.91 eV with the supercell's settings. These values leave out spin–orbit coupling, which hardly changes the ground state's gap. Unless it is said below, a deep level stays put while those edges move, so its depth changes by that edge's shift.", "At a charge of +1, it has 1 S at 1.37 Å, and one Hg atom has moved 0.7 Å away from it. At a charge of −1, it has 1 Hg at 1.63 Å. At a charge of 0 the defect has the localised electron. 35% of its orbital is on one Hg, with 50% in all on four S nearby. The Hg's 3 bonds to S, of 2.44 to 2.50 Å, lengthen by between 0.09 and 0.19 Å. The Hg moves 0.40 Å relative to those neighbours.", "The following capture's numbers are only for information, and aren't settled, since the energy of one of its two charges isn't. At a charge of 0 the defect can capture a hole from the valence-band top, which frees 2.20 eV. The atoms then move, by 5.9 amu^½ Å in mass-weighted distance, and give 0.76 eV to phonons, so the emission peaks at 1.45 eV. Of that relaxation, 0.17 eV is the correction for the cell's size, mostly for the ions' polarisation beyond it. The motion and its forces are only those within the cell. By the forces that set off that motion, the phonons' mean energy is 85 meV, and so the Huang–Rhys factor is 8.9. That makes the band 0.60 eV wide at half its height in the cold, and 0.62 eV at 300 K. The two states' parabolas cross 0.69 eV up, which is the classical barrier to capture without light. Any error in HSE06's gap passes into these energies.", "At a charge of 0 the electron is loosely trapped. In our tests such ones came out up to 1.1 eV deeper than in HSE06, so that charge's energy and levels aren't settled. That charge may be the lowest in mid-gap, so the energy there isn't settled.", "These numbers aren't settled, and are only for information. The charges that came out stable are +1, 0 and −1. With the Fermi level at the valence-band top, the formation energy came out at 2.21 eV at a charge of 0. A localised carrier's energy is from an orbital of the distorted cell without it, and moves with its band edge from r²SCAN to HSE06. Counted from the valence-band top, the runs put the level (+1/0) at 2.21 eV and the level (0/−1) at 2.24 eV. In mid-gap the formation energy came out at 1.26 eV."], "on_the_method": {"known_error": "This sort of defect wasn't checked systematically, but donors' levels deeper than 0.1 eV were 0.4 eV from measured ones on average, and anion vacancies' 0.6 eV; formation energies were 0.5 eV off for Schottky and Frenkel pairs, nearly all in halides, and a like calculation of neutral oxygen vacancies was 0.8 eV off."}}, "run_times": {"this_property": ["Our DFT code, r²SCAN single point (8 atoms, 75 k-points): 5 s on 4 vCPUs (Intel Xeon).", "Our DFT code, HSE06 single point with band energies (8 atoms, 75 k-points, bands at 1 k-point): 31 s on 16 vCPUs (Intel Xeon).", "Our DFT code, r²SCAN single point with band energies (8 atoms, 147 k-points, bands at 4 k-points): 4 s on 4 vCPUs (AMD EPYC 9R45).", "Our DFT code, r²SCAN DFPT Γ-point phonons, permittivity and Born charges with their ground state (8 atoms, 5×5×5 k-mesh, further k-points of its own for the field's response): 23 s on 16 vCPUs (AMD EPYC).", "Our DFT code, r²SCAN DFPT Γ-point phonons with their ground state (8 atoms, 432 k-points): 28 s on 16 vCPUs (AMD EPYC).", "pydefect, finite-size charge corrections, 13 runs: 1 to 3 s each on 4 vCPUs (AMD EPYC), summing to 21 s.", "Its runs, timed or not, include those on the perfect crystal, and any on an element, but not those behind its hull of competing phases."]}}